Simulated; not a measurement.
{"material": "Zn₀.₆₈₇₅Cd₀.₃₁₂₅S/GaAs₀.₉₃₇₅P₀.₀₆₂₅ on MgS(110)", "family": "junctions between semiconductors of different families", "design": {"substrate": "MgS", "face": "110", "first": "Zn0.6875Cd0.3125S", "second": "GaAs0.9375P0.0625"}, "junction": "Zn₀.₆₈₇₅Cd₀.₃₁₂₅S/GaAs₀.₉₃₇₅P₀.₀₆₂₅ on MgS(110)", "substrate": "MgS", "face": "110", "method": "VASP. Each layer is strained to the substrate's lattice and relaxed in r²SCAN+rVV10. Its band edges are HSE06's, plus the shift that spin–orbit coupling gives the valence edge in r²SCAN. A superlattice of the two, relaxed in r²SCAN, lines them up. An alloy's conduction edge is the centre of its lowest unfolded valley. Its valence edge comes from the centre of its cell's three top levels, split again by the standard three-band formula, with its parents' calculated splitting under this strain and the cell's own strength of spin–orbit coupling.", "check_against_measurements": {"summary": "Against 14 measured junctions between families, the barrier for holes missed by 0.38 eV on average and by up to 0.75. Ten have germanium or its tin alloy as one side, six of them from one laboratory, and all ten steps came out too large in size. Only two join a III–V to a II–VI, and both came out about 0.2 eV too small. The other two, with silicon and copper chloride, came out 0.6 eV too small, and silicon-rich layers were left out of these rules after that was seen. Ten were measured on (001), where the offset depends on the interface's make-up, and all were calculated on (110). Barriers for electrons missed by 0.34 on average, their changes were no better than predicting none, and the gaps weren't scored.", "properties": {"barrier for holes": {"bar": "missed, with values 0.38 eV off on average against a bar of 0.34, though its error in a change is 0.17 where predicting no change has 0.49", "least_change_taken_as_resolved": "0.65 eV"}}, "failed": {"barrier for electrons": "an error in a change of 0.34 eV, against a bar of 0.17 and 0.33 for predicting no change"}}, "limits": "The atoms are at rest and the interfaces abrupt. Each layer is taken as coherent and uniform, whether or not it could be grown so. This method's gaps are mostly too small, by up to about 0.3 eV in cubic III–V compounds, 0.5 in cubic II–VI ones and 0.9 in ZnO, so it can close a narrow gap that is really open. Real interfaces between families mix and dope each other, which is left out. Against the centre of the top levels in cells of 256 atoms, in r²SCAN without spin–orbit coupling, an alloy's valence edge was mostly within 0.04 eV, but up to 0.12 too low in alloys of very unlike anions, whose highest, partly localised level lay up to 0.18 above it. The small cell also mixes the valleys, so the conduction edge can lie 0.3 eV above the cell's lowest level, and is then uncertain by about 0.1.", "definition": "A barrier is the step in energy that a carrier meets in passing from the first layer into the second, as the mean of the superlattice's two interfaces. For electrons it is the second layer's conduction edge less the first's, and for holes the first layer's valence edge less the second's.", "barriers_eV": {"HSE06": {"electrons": 0.228, "holes": -1.354}, "HSE06 with spin–orbit coupling": {"electrons": 0.228, "holes": -1.45}}, "alignment_as_calculated": "of type II, with electrons in the first layer and holes in the second, whose edges lie 1.13 eV apart, though its smaller barrier is near enough to zero for the method's error to change the type", "first_layer": {"material": "Zn0.6875Cd0.3125S", "cell": "one special quasirandom structure of 32 atoms", "unstrained_a_by_Vegards_law_A": 5.525, "mean_strain_in_plane_percent": 2.21, "strain_along_growth_axis_percent": -1.86, "mean_tensile_stress_in_plane_GPa": 2.8, "mean_bond_lengths_A": {"Cd–S": 2.532, "Zn–S": 2.364}, "band_gap_eV": {"HSE06": 2.585, "HSE06 with spin–orbit coupling": 2.581}, "HSE06_valleys_above_conduction_edge_eV": {"Γ": [0.0], "L": [1.4, 1.41, 1.67, 1.66], "X": [1.67, 1.67, 1.59], "Δ": [1.8, 1.8, 1.76]}, "splitting_of_top_two_valence_bands_from_its_parents_under_this_strain_eV": 0.18, "small_cells_own_highest_level_above_the_valence_edge_eV": 0.018, "structure_before_relaxing": {"cell_A": [[7.986, 0.0, 0.0], [0.0, 11.294, 0.0], [0.0, 0.0, 7.712]], "symbols": ["Zn", "S", "Zn", "S", "Cd", "S", "Zn", "S", "Zn", "S", "Zn", "S", "Zn", "S", "Cd", "S", "Zn", "S", "Zn", "S", "Zn", "S", "Zn", "S", "Zn", "S", "Cd", "S", "Cd", "S", "Cd", "S"], "positions_A": [[0.0, 0.0, 0.964], [0.0, 1.412, 2.892], [1.997, 2.824, 2.892], [1.997, 4.235, 0.964], [0.0, 0.0, 4.82], [0.0, 1.412, 6.748], [1.997, 2.824, 6.748], [1.997, 4.235, 4.82], [0.0, 5.647, 0.964], [0.0, 7.059, 2.892], [1.997, 8.47, 2.892], [1.997, 9.882, 0.964], [0.0, 5.647, 4.82], [0.0, 7.059, 6.748], [1.997, 8.47, 6.748], [1.997, 9.882, 4.82], [3.993, 0.0, 0.964], [3.993, 1.412, 2.892], [5.99, 2.824, 2.892], [5.99, 4.235, 0.964], [3.993, 0.0, 4.82], [3.993, 1.412, 6.748], [5.99, 2.824, 6.748], [5.99, 4.235, 4.82], [3.993, 5.647, 0.964], [3.993, 7.059, 2.892], [5.99, 8.47, 2.892], [5.99, 9.882, 0.964], [3.993, 5.647, 4.82], [3.993, 7.059, 6.748], [5.99, 8.47, 6.748], [5.99, 9.882, 4.82]]}, "structure_after_relaxing": {"cell_A": [[7.986, 0.0, 0.0], [0.0, 11.294, 0.0], [0.0, 0.0, 7.668]], "symbols": ["Zn", "S", "Zn", "S", "Cd", "S", "Zn", "S", "Zn", "S", "Zn", "S", "Zn", "S", "Cd", "S", "Zn", "S", "Zn", "S", "Zn", "S", "Zn", "S", "Zn", "S", "Cd", "S", "Cd", "S", "Cd", "S"], "positions_A": [[0.018, 0.09, 0.978], [-0.0, 1.562, 2.769], [1.993, 2.804, 2.839], [2.01, 4.214, 0.964], [0.025, 0.053, 4.785], [0.004, 1.543, 6.824], [1.992, 2.805, 6.75], [1.887, 4.089, 4.79], [0.023, 5.532, 0.984], [0.121, 6.967, 2.875], [1.999, 8.471, 2.827], [1.981, 10.045, 1.053], [0.026, 5.524, 4.766], [0.001, 6.849, 6.707], [1.987, 8.445, 6.749], [2.116, 9.908, 4.688], [3.971, 0.102, 0.975], [3.985, 1.501, 2.876], [5.986, 2.808, 2.841], [5.974, 4.245, 0.979], [3.969, 0.094, 4.775], [3.974, 1.479, 6.71], [5.985, 2.816, 6.754], [6.107, 4.115, 4.784], [3.97, 5.53, 0.982], [3.875, 7.05, 2.754], [6.003, 8.429, 2.83], [5.998, 10.152, 0.964], [3.983, 5.502, 4.749], [4.0, 6.93, 6.813], [6.007, 8.445, 6.761], [5.864, 10.015, 4.794]]}}, "second_layer": {"material": "GaAs0.9375P0.0625", "cell": "one special quasirandom structure of 32 atoms", "unstrained_a_by_Vegards_law_A": 5.638, "mean_strain_in_plane_percent": 0.16, "strain_along_growth_axis_percent": -0.12, "mean_tensile_stress_in_plane_GPa": 0.3, "mean_bond_lengths_A": {"Ga–As": 2.447, "Ga–P": 2.385}, "band_gap_eV": {"HSE06": 1.458, "HSE06 with spin–orbit coupling": 1.359}, "HSE06_valleys_above_conduction_edge_eV": {"Γ": [0.0], "L": [0.31, 0.31, 0.34, 0.34], "Δ": [0.56, 0.56, 0.57], "X": [0.59, 0.59, 0.6]}, "splitting_of_top_two_valence_bands_from_its_parents_under_this_strain_eV": 0.012, "small_cells_own_highest_level_above_the_valence_edge_eV": 0.002, "structure_before_relaxing": {"cell_A": [[7.986, 0.0, 0.0], [0.0, 11.294, 0.0], [0.0, 0.0, 7.966]], "symbols": ["Ga", "As", "Ga", "As", "Ga", "As", "Ga", "As", "Ga", "As", "Ga", "As", "Ga", "As", "Ga", "As", "Ga", "As", "Ga", "As", "Ga", "As", "Ga", "As", "Ga", "As", "Ga", "As", "Ga", "As", "Ga", "P"], "positions_A": [[0.0, 0.0, 0.996], [0.0, 1.412, 2.987], [1.997, 2.824, 2.987], [1.997, 4.235, 0.996], [0.0, 0.0, 4.979], [0.0, 1.412, 6.97], [1.997, 2.824, 6.97], [1.997, 4.235, 4.979], [0.0, 5.647, 0.996], [0.0, 7.059, 2.987], [1.997, 8.47, 2.987], [1.997, 9.882, 0.996], [0.0, 5.647, 4.979], [0.0, 7.059, 6.97], [1.997, 8.47, 6.97], [1.997, 9.882, 4.979], [3.993, 0.0, 0.996], [3.993, 1.412, 2.987], [5.99, 2.824, 2.987], [5.99, 4.235, 0.996], [3.993, 0.0, 4.979], [3.993, 1.412, 6.97], [5.99, 2.824, 6.97], [5.99, 4.235, 4.979], [3.993, 5.647, 0.996], [3.993, 7.059, 2.987], [5.99, 8.47, 2.987], [5.99, 9.882, 0.996], [3.993, 5.647, 4.979], [3.993, 7.059, 6.97], [5.99, 8.47, 6.97], [5.99, 9.882, 4.979]]}, "structure_after_relaxing": {"cell_A": [[7.986, 0.0, 0.0], [0.0, 11.294, 0.0], [0.0, 0.0, 7.964]], "symbols": ["Ga", "As", "Ga", "As", "Ga", "As", "Ga", "As", "Ga", "As", "Ga", "As", "Ga", "As", "Ga", "As", "Ga", "As", "Ga", "As", "Ga", "As", "Ga", "As", "Ga", "As", "Ga", "As", "Ga", "As", "Ga", "P"], "positions_A": [[-0.002, -0.001, 0.995], [-0.008, 1.4, 2.995], [1.997, 2.81, 2.994], [1.997, 4.235, 0.995], [-0.047, -0.038, 4.977], [-0.008, 1.4, 6.96], [1.997, 2.81, 6.96], [1.997, 4.236, 4.977], [-0.006, 5.658, 0.995], [-0.008, 7.072, 2.994], [1.997, 8.47, 2.99], [1.997, 9.883, 0.995], [0.0, 5.647, 4.977], [-0.008, 7.072, 6.961], [1.997, 8.47, 6.965], [1.997, 9.887, 4.977], [3.995, -0.001, 0.995], [4.001, 1.4, 2.995], [5.99, 2.821, 2.986], [5.99, 4.238, 0.995], [4.04, -0.038, 4.977], [4.001, 1.4, 6.96], [5.99, 2.821, 6.969], [5.99, 4.236, 4.977], [3.999, 5.658, 0.995], [4.001, 7.072, 2.994], [5.99, 8.506, 3.03], [5.99, 9.882, 0.995], [3.993, 5.647, 4.977], [4.001, 7.072, 6.961], [5.99, 8.506, 6.924], [5.99, 9.882, 4.977]]}}, "superlattice_before_relaxing": {"cell_A": [[7.986, 0.0, 0.0], [0.0, 11.294, 0.0], [0.0, 0.0, 31.264]], "symbols": ["Zn", "S", "Zn", "S", "Cd", "S", "Zn", "S", "Zn", "S", "Zn", "S", "Zn", "S", "Cd", "S", "Zn", "S", "Zn", "S", "Zn", "S", "Zn", "S", "Zn", "S", "Cd", "S", "Cd", "S", "Cd", "S", "Zn", "S", "Zn", "S", "Cd", "S", "Zn", "S", "Zn", "S", "Zn", "S", "Zn", "S", "Cd", "S", "Zn", "S", "Zn", "S", "Zn", "S", "Zn", "S", "Zn", "S", "Cd", "S", "Cd", "S", "Cd", "S", "Ga", "As", "Ga", "As", "Ga", "As", "Ga", "As", "Ga", "As", "Ga", "As", "Ga", "As", "Ga", "As", "Ga", "As", "Ga", "As", "Ga", "As", "Ga", "As", "Ga", "As", "Ga", "As", "Ga", "As", "Ga", "P", "Ga", "As", "Ga", "As", "Ga", "As", "Ga", "As", "Ga", "As", "Ga", "As", "Ga", "As", "Ga", "As", "Ga", "As", "Ga", "As", "Ga", "As", "Ga", "As", "Ga", "As", "Ga", "As", "Ga", "As", "Ga", "P"], "positions_A": [[0.018, 0.09, 0.978], [7.986, 1.562, 2.769], [1.993, 2.804, 2.839], [2.01, 4.214, 0.964], [0.025, 0.053, 4.785], [0.004, 1.543, 6.824], [1.992, 2.805, 6.75], [1.887, 4.089, 4.79], [0.023, 5.532, 0.984], [0.121, 6.967, 2.875], [1.999, 8.471, 2.827], [1.981, 10.045, 1.053], [0.026, 5.524, 4.766], [0.001, 6.849, 6.707], [1.987, 8.445, 6.749], [2.116, 9.908, 4.688], [3.971, 0.102, 0.975], [3.985, 1.501, 2.876], [5.986, 2.808, 2.841], [5.974, 4.245, 0.979], [3.969, 0.094, 4.775], [3.974, 1.479, 6.71], [5.985, 2.816, 6.754], [6.107, 4.115, 4.784], [3.97, 5.53, 0.982], [3.875, 7.05, 2.754], [6.003, 8.429, 2.83], [5.998, 10.152, 0.964], [3.983, 5.502, 4.749], [4.0, 6.93, 6.813], [6.007, 8.445, 6.761], [5.864, 10.015, 4.794], [0.018, 0.09, 8.646], [7.986, 1.562, 10.438], [1.993, 2.804, 10.507], [2.01, 4.214, 8.632], [0.025, 0.053, 12.454], [0.004, 1.543, 14.492], [1.992, 2.805, 14.418], [1.887, 4.089, 12.458], [0.023, 5.532, 8.652], [0.121, 6.967, 10.543], [1.999, 8.471, 10.496], [1.981, 10.045, 8.722], [0.026, 5.524, 12.434], [0.001, 6.849, 14.375], [1.987, 8.445, 14.417], [2.116, 9.908, 12.356], [3.971, 0.102, 8.643], [3.985, 1.501, 10.545], [5.986, 2.808, 10.509], [5.974, 4.245, 8.648], [3.969, 0.094, 12.444], [3.974, 1.479, 14.378], [5.985, 2.816, 14.422], [6.107, 4.115, 12.452], [3.97, 5.53, 8.65], [3.875, 7.05, 10.422], [6.003, 8.429, 10.499], [5.998, 10.152, 8.632], [3.983, 5.502, 12.417], [4.0, 6.93, 14.481], [6.007, 8.445, 14.429], [5.864, 10.015, 12.462], [7.984, 11.293, 16.332], [7.978, 1.4, 18.331], [1.997, 2.81, 18.331], [1.997, 4.235, 16.332], [7.94, 11.256, 20.314], [7.978, 1.4, 22.296], [1.997, 2.81, 22.297], [1.997, 4.236, 20.314], [7.98, 5.658, 16.332], [7.978, 7.072, 18.33], [1.997, 8.47, 18.326], [1.997, 9.883, 16.332], [0.0, 5.647, 20.314], [7.978, 7.072, 22.297], [1.997, 8.47, 22.301], [1.997, 9.887, 20.314], [3.995, 11.293, 16.332], [4.001, 1.4, 18.331], [5.99, 2.821, 18.322], [5.99, 4.238, 16.332], [4.04, 11.256, 20.314], [4.001, 1.4, 22.296], [5.99, 2.821, 22.305], [5.99, 4.236, 20.314], [3.999, 5.658, 16.332], [4.001, 7.072, 18.33], [5.99, 8.506, 18.367], [5.99, 9.882, 16.332], [3.993, 5.647, 20.314], [4.001, 7.072, 22.297], [5.99, 8.506, 22.261], [5.99, 9.882, 20.314], [7.984, 11.293, 24.296], [7.978, 1.4, 26.295], [1.997, 2.81, 26.294], [1.997, 4.235, 24.296], [7.94, 11.256, 28.277], [7.978, 1.4, 30.26], [1.997, 2.81, 30.26], [1.997, 4.236, 28.277], [7.98, 5.658, 24.296], [7.978, 7.072, 26.294], [1.997, 8.47, 26.29], [1.997, 9.883, 24.296], [0.0, 5.647, 28.277], [7.978, 7.072, 30.261], [1.997, 8.47, 30.265], [1.997, 9.887, 28.277], [3.995, 11.293, 24.296], [4.001, 1.4, 26.295], [5.99, 2.821, 26.286], [5.99, 4.238, 24.296], [4.04, 11.256, 28.277], [4.001, 1.4, 30.26], [5.99, 2.821, 30.269], [5.99, 4.236, 28.277], [3.999, 5.658, 24.296], [4.001, 7.072, 26.294], [5.99, 8.506, 26.33], [5.99, 9.882, 24.296], [3.993, 5.647, 28.277], [4.001, 7.072, 30.261], [5.99, 8.506, 30.225], [5.99, 9.882, 28.277]]}, "superlattice_after_relaxing": {"cell_A": [[7.986, 0.0, 0.0], [0.0, 11.294, 0.0], [0.0, 0.0, 31.264]], "symbols": ["Zn", "S", "Zn", "S", "Cd", "S", "Zn", "S", "Zn", "S", "Zn", "S", "Zn", "S", "Cd", "S", "Zn", "S", "Zn", "S", "Zn", "S", "Zn", "S", "Zn", "S", "Cd", "S", "Cd", "S", "Cd", "S", "Zn", "S", "Zn", "S", "Cd", "S", "Zn", "S", "Zn", "S", "Zn", "S", "Zn", "S", "Cd", "S", "Zn", "S", "Zn", "S", "Zn", "S", "Zn", "S", "Zn", "S", "Cd", "S", "Cd", "S", "Cd", "S", "Ga", "As", "Ga", "As", "Ga", "As", "Ga", "As", "Ga", "As", "Ga", "As", "Ga", "As", "Ga", "As", "Ga", "As", "Ga", "As", "Ga", "As", "Ga", "As", "Ga", "As", "Ga", "As", "Ga", "As", "Ga", "P", "Ga", "As", "Ga", "As", "Ga", "As", "Ga", "As", "Ga", "As", "Ga", "As", "Ga", "As", "Ga", "As", "Ga", "As", "Ga", "As", "Ga", "As", "Ga", "As", "Ga", "As", "Ga", "As", "Ga", "As", "Ga", "P"], "positions_A": [[0.025, -0.05, 0.872], [7.984, 1.418, 2.695], [1.988, 2.679, 2.777], [2.002, 4.185, 0.935], [0.021, -0.051, 4.746], [0.003, 1.413, 6.8], [1.99, 2.674, 6.718], [1.885, 3.944, 4.749], [0.021, 5.574, 0.956], [0.127, 6.862, 2.937], [2.006, 8.333, 2.808], [1.989, 9.847, 0.977], [0.027, 5.383, 4.776], [-0.002, 6.728, 6.697], [1.986, 8.321, 6.69], [2.113, 9.807, 4.638], [3.966, -0.038, 0.955], [3.987, 1.371, 2.86], [5.99, 2.681, 2.798], [5.984, 4.22, 0.984], [3.972, -0.02, 4.762], [3.977, 1.353, 6.694], [5.985, 2.686, 6.727], [6.109, 3.975, 4.753], [3.975, 5.562, 0.873], [3.879, 6.927, 2.768], [6.01, 8.293, 2.762], [5.991, 9.954, 0.828], [3.983, 5.357, 4.74], [3.999, 6.807, 6.79], [6.004, 8.33, 6.695], [5.867, 9.898, 4.718], [0.017, -0.045, 8.618], [7.983, 1.42, 10.419], [1.989, 2.667, 10.463], [2.008, 4.089, 8.598], [0.026, -0.071, 12.458], [0.001, 1.446, 14.51], [2.003, 2.751, 14.439], [1.886, 3.946, 12.417], [0.022, 5.409, 8.635], [0.123, 6.843, 10.521], [2.007, 8.344, 10.451], [1.983, 9.91, 8.671], [0.027, 5.373, 12.391], [0.001, 6.772, 14.293], [1.974, 8.401, 14.4], [2.114, 9.796, 12.287], [3.972, -0.035, 8.613], [3.985, 1.368, 10.513], [5.986, 2.672, 10.458], [5.974, 4.122, 8.611], [3.97, -0.044, 12.411], [3.984, 1.374, 14.342], [5.979, 2.754, 14.401], [6.105, 3.986, 12.391], [3.97, 5.412, 8.633], [3.88, 6.917, 10.42], [6.007, 8.304, 10.473], [5.996, 10.012, 8.59], [3.978, 5.362, 12.421], [3.991, 6.859, 14.46], [6.013, 8.392, 14.471], [5.868, 9.894, 12.435], [7.985, 11.427, 16.454], [7.979, 1.554, 18.412], [1.998, 2.946, 18.398], [2.007, 4.255, 16.347], [7.941, 11.37, 20.358], [7.979, 1.533, 22.322], [1.997, 2.942, 22.333], [1.998, 4.383, 20.361], [7.981, 5.629, 16.362], [7.976, 7.19, 18.283], [1.994, 8.608, 18.351], [1.986, 10.042, 16.384], [-0.0, 5.791, 20.309], [7.978, 7.199, 22.314], [1.996, 8.595, 22.351], [1.995, 9.997, 20.359], [3.992, 11.411, 16.372], [3.999, 1.54, 18.356], [5.987, 2.96, 18.374], [5.977, 4.249, 16.318], [4.038, 11.369, 20.327], [3.999, 1.528, 22.308], [5.988, 2.954, 22.34], [5.987, 4.382, 20.353], [3.997, 5.647, 16.442], [4.002, 7.203, 18.335], [5.992, 8.646, 18.426], [5.998, 10.045, 16.438], [3.992, 5.794, 20.336], [4.001, 7.203, 22.327], [5.99, 8.631, 22.313], [5.991, 9.997, 20.377], [7.985, 11.427, 24.315], [7.98, 1.533, 26.305], [1.997, 2.942, 26.336], [1.997, 4.36, 24.333], [7.937, 11.393, 28.278], [7.983, 1.48, 30.274], [1.998, 2.864, 30.226], [1.998, 4.378, 28.315], [7.98, 5.78, 24.314], [7.978, 7.194, 26.316], [1.995, 8.597, 26.335], [1.995, 10.015, 24.339], [-0.004, 5.79, 28.318], [7.97, 7.143, 30.348], [1.994, 8.525, 30.267], [1.994, 10.013, 28.329], [3.993, 11.427, 24.315], [3.998, 1.527, 26.32], [5.988, 2.95, 26.336], [5.988, 4.362, 24.338], [4.041, 11.39, 28.308], [3.996, 1.472, 30.323], [5.988, 2.881, 30.28], [5.987, 4.367, 28.334], [3.998, 5.78, 24.314], [4.0, 7.199, 26.301], [5.99, 8.63, 26.346], [5.99, 10.019, 24.329], [3.996, 5.795, 28.291], [4.008, 7.15, 30.302], [5.991, 8.579, 30.175], [5.991, 10.008, 28.283]]}, "run_times": ["r²SCAN+rVV10 relaxation of a strained layer in VASP, 2 runs (32 atoms): 1,539 to 2,205 s each on 16 vCPUs (AMD EPYC).", "r²SCAN and HSE06 levels of a strained layer in VASP, 2 runs (32 atoms): 1,489 to 1,968 s each on 16 vCPUs (AMD EPYC).", "r²SCAN levels of a strained layer, without and with spin–orbit coupling, in VASP, 2 runs (32 atoms): 601 to 619 s each on 16 vCPUs (AMD EPYC, Intel Xeon).", "r²SCAN relaxation of the superlattice in VASP (128 atoms): 5,520 s on 60 vCPUs (Intel Xeon)."]}